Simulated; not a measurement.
{"formula": "Sc2MgAu6", "space_group": "C2/m", "property": "electric field gradients and quadrupole couplings", "method": {"name": "r²SCAN", "program": "dft", "known_error": "These runs use's own PAW data, which differ from the ground state's."}, "notes": ["The gradients are for atoms at rest. Vzz is the tensor's principal value of largest size. A coupling is the size of eQVzz/h, for the isotope's tabulated quadrupole moment Q (Stone, IAEA, INDC(NDS)-0833, 2021). A site's number counts its element's sites in the structure's order.", "Spin–orbit coupling is left out, which can move the gradients at and beside Au. In our tests it moved some heavy elements' by next to nothing, and Bi's in Bi₂Se₃ by over half."], "caution": "Some of these results are doubtful; see the notes after them.", "values": {"sites": {"Sc": {"Vzz_1e21_V_per_m2": -1.03, "asymmetry": 0.16, "isotope": "45Sc", "quadrupole_coupling_size_MHz": 5.47, "highest_NQR_line_MHz": 1.17}, "Mg": {"Vzz_1e21_V_per_m2": -0.36, "asymmetry": 0.86, "isotope": "25Mg", "quadrupole_coupling_size_MHz": 1.72, "highest_NQR_line_MHz": 0.466}, "Au1": {"Vzz_1e21_V_per_m2": -14.3, "asymmetry": 0.28, "Vzz_axis": "at 75° to its shortest bond (to Mg)", "isotope": "197Au", "quadrupole_coupling_size_MHz": 189, "highest_NQR_line_MHz": 95.7}, "Au2": {"Vzz_1e21_V_per_m2": -9.99, "asymmetry": 0.58, "Vzz_axis": "at 28° to its shortest bond (to Au)", "isotope": "197Au", "quadrupole_coupling_size_MHz": 132, "highest_NQR_line_MHz": 69.7}}}, "structure": {"cell": {"a": 4.999, "b": 15.069, "c": 5.009, "beta": 119.57}, "sites": [["Sc", "4g", 0, 0.164, 0], ["Mg", "2c", 0, 0, 0.5], ["Au", "4i", 0.3266, 0, 0.1739], ["Au", "8j", 0.1669, 0.3322, 0.3291]], "relaxed_in": "r²SCAN", "starting_structure": "a calculated one from the Alexandria database"}, "ground_state": {"method": "r²SCAN", "program": "dft", "energy_above_hull_meV_per_atom": 55, "magnetic_order": "none"}, "notes_on_the_results": {"notes": ["By Löwdin's projections in the DFT code, Au1's d orbitals hold 9.74 electrons, and dxy + dx²−y² − (dxz + dyz)/2 − dz² is +0.01, with z along the axis of Vzz; Au2's d orbitals hold 9.68 electrons, and dxy + dx²−y² − (dxz + dyz)/2 − dz² is +0.02, with z along the axis of Vzz. These counts move charge from anions to cations, so they compare only between sites with like neighbours, and to about 0.03 electron. A positive imbalance makes Vzz more positive, but uneven p orbitals, which aren't counted, often outweigh it.", "The gradient at Au1 and Au2 is less sure than the known error says. Those of linear gold(I) were 11 to 38% too small, and those of square-planar gold(III) up to 1.9 mm/s off, most of all where the measured one is near zero.", "At Sc and Mg, a coarser mesh of k-points may change the gradient by up to a quarter, or by 0.04 × 10²¹ V/m² where it is small.", "Where the asymmetry is near 1, Vzz's sign and axis say little."]}, "run_times": {"this_property": ["r²SCAN single point with electric field gradients (9 atoms, 3,072 k-points): 61 s on 16 vCPUs (Intel Xeon).", "r²SCAN single point with electric field gradients on a coarser k-mesh as a check (9 atoms, 1,404 k-points): 28 s on 16 vCPUs (Intel Xeon).", "r²SCAN single point (9 atoms, 600 k-points): 19 s on 16 vCPUs (AMD EPYC).", "Together these used 29 vCPU-minutes."]}}